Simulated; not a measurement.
{"formula": "Ti2NiAs2", "space_group": "P6_3/mmc", "property": "relaxed structure and formation energy", "method": {"name": "r²SCAN", "program": "dft", "known_error": "On compounds other than oxides and halides in our tests, it missed measured formation enthalpies by 0.06 eV per atom and volumes by 1.6% on average. Its competing phases and elements may have used any of our builds. Put on one zero, their energies agreed within 0.13 meV per atom in nine of ten, but about one magnetic run in fifty ended in another state."}, "notes": ["A learned potential took the relaxation's first steps, and DFT finished it. No distortion of lower symmetry was looked for, except any that an order of spins or orbitals brings, so the crystal may be unstable against one.", "The hull is built from a list of measured and predicted phases of these elements, in the same method. Most of those were relaxed by a learned potential and then loosely by DFT, which in a few left the potential's cell as it was.", "In our tests the cohesive energies of 22 transition metals missed by 0.4 eV per atom on average, and a compound carries its elements' errors in proportion.", "The states at the Fermi level are averaged over about 0.1 eV.", "A label such as As1 counts that element's sites, in the structure's order.", "The formation energy is relative to ω-Ti (lower in r²SCAN than its usual form), ferromagnetic fcc Ni and black As (not its usual form).", "Our list of phases has no other structure of this formula, so none was compared."], "values": {"formation_energy_eV_per_atom": -0.852, "energy_above_hull_meV_per_atom": 67, "cohesive_energy_eV_per_atom": 4.8, "band_gap_eV": 0.0, "states_at_fermi_level_per_eV_per_atom": 0.27, "unenhanced_sommerfeld_coefficient_mJ_per_K2_per_mol_of_atoms": 0.63, "density_g_per_cm3": 6.6, "volume_Å3_per_atom": 15.32, "magnetic_order": "none", "dimensions_of_bonding": 3, "is_polar": false, "nearest_neighbours_Å": {"Ni–As": 2.22, "Ti–As": 2.58}, "neighbours": {"Ti": "6 As (3 at 2.58 and 3 at 2.78 Å), 3 Ni at 2.78 Å and 4 Ti (1 at 3.36 and 3 at 3.45 Å) [TiAs₆ octahedron, angles 87 to 96°]", "Ni": "5 As (3 at 2.22 and 2 at 3.00 Å) and 6 Ti at 2.78 Å [NiAs₃ trigonal plane]", "As1": "6 Ti at 2.58 Å and 2 Ni at 3.00 Å", "As2": "3 Ni at 2.22 Å and 6 Ti at 2.78 Å"}, "shortest_distances_of_other_pairs_Å": {"Ni–Ni": 3.84}, "lowest_mixture_of_other_formulas": [{"formula": "TiNiAs", "space_group": "Pnma", "share_of_atoms": 0.6, "formation_energy_eV_per_atom": -0.826, "structure_is_from": "the Materials Project"}, {"formula": "TiAs", "space_group": "P6_3/mmc", "share_of_atoms": 0.4, "formation_energy_eV_per_atom": -1.06, "structure_is_from": "the Materials Project"}], "energy_above_that_mixture_meV_per_atom": 67}, "structure": {"cell": {"a": 3.838, "c": 12.012}, "sites": [["Ti", "4f", "1/3", "2/3", 0.6103], ["Ni", "2b", 0, 0, 0.25], ["As", "2a", 0, 0, 0], ["As", "2c", "1/3", "2/3", 0.25]], "relaxed_in": "r²SCAN", "before_relaxation": {"source": "a calculated one from the Alexandria database", "space_group": "P6_3/mmc", "cell": {"a": 3.882, "c": 11.93}, "sites": [["Ti", "4f", "1/3", "2/3", 0.61], ["Ni", "2b", 0, 0, 0.25], ["As", "2a", 0, 0, 0], ["As", "2c", "1/3", "2/3", 0.25]]}}, "notes_on_the_results": {"notes": ["Through its 6 As, Ti shares faces with 1 Ti and 3 Ni, edges with 9 Ti, and corners with 9 Ti (Ti–As–Ti 133 to 180°) and 6 Ni. Through its 5 As, Ni shares faces with 6 Ti, and corners with 12 Ti and 8 Ni (Ni–As–Ni 120 to 180°).", "The relaxed crystal is itself among the listed phases, one built by analogy with a form of Zr₂NiAs₂.", "No lower state came from starting with parallel spins.", "It has no gap, as the valence and conduction bands overlap, by at least 0.31 eV."]}, "run_times": {"relaxation_and_ground_state": ["The learned potential PET-OMat, first guess at the structure, which DFT may not use (10 atoms): 8 s on 4 vCPUs (Intel Xeon).", "r²SCAN single point, 5 runs (10 atoms): from 6 s (243 k-points, light settings) to 16 s (676 k-points) on 4 vCPUs (Intel Xeon), summing to 58 s.", "r²SCAN relaxation (10 atoms, 400 k-points, 6 steps): 9 s on 16 vCPUs (AMD EPYC).", "r²SCAN single point with band energies, 2 runs (10 atoms, 400 k-points): 8 s (bands at 152 k-points) and 9 s (bands at 397 k-points) on 16 vCPUs (AMD EPYC).", "r²SCAN single point with band energies, 2 runs (10 atoms, 400 k-points): 13 s (bands at 18 k-points) and 22 s (bands at 34 k-points) on 4 vCPUs (Intel Xeon).", "Together these used 14 vCPU-minutes."]}}